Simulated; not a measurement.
{"formula": "MgAg2In", "space_group": "Fm-3m", "property": "plasma frequency and Fermi velocity", "method": {"name": "r²SCAN", "program": "The DFT code and BoltzTraP2 26.3.1", "known_error": "In our tests on 28 metals, its plasma frequencies missed the measured ones by 13% in the median and were mostly too high, most of all in the magnets Fe and FeSn, at 1.7 and 2.6 times the measured."}, "notes": ["BoltzTraP2 interpolated the bands from 104 irreducible k-points. The sums over the Fermi surface are at 300 K, without spin–orbit coupling. The plasma frequency is Drude's, unscreened. All electrons are taken to have one mean free path λ, which isn't calculated. Correlations that make electrons heavier are left out."], "values": {"plasma_frequency_eV": 7.83, "rms_fermi_velocity_1e5_m_per_s": 14.8, "resistivity_times_mean_free_path_1e-16_ohm_m2": 12.1}, "structure": {"cell": {"a": 6.69}, "sites": [["Mg", "4a", 0, 0, 0], ["Ag", "8c", 0.25, 0.25, 0.25], ["In", "4b", 0.5, 0.5, 0.5]], "relaxed_in": "r²SCAN", "starting_structure": "a calculated one from the Materials Project"}, "ground_state": {"method": "r²SCAN", "program": "dft", "energy_above_hull_meV_per_atom": 0, "magnetic_order": "none"}, "run_times": {"this_property": ["r²SCAN single point with band energies, 3 runs (4 atoms, 9×9×9 k-mesh): from 3 s (bands at 104 k-points) to 15 s (bands at 320 k-points) on 4 vCPUs, summing to 23 s.", "BoltzTraP2, band interpolation and Boltzmann transport, 2 runs (4 atoms, 4 bands): 4 s (104 irreducible k-points) and 5 s (45 irreducible k-points) on 4 vCPUs (AMD EPYC).", "Together these used 2.1 vCPU-minutes."]}}